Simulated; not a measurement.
{"formula": "Ba2Ag5Ge3", "space_group": "P-4m2", "property": "Bader charges", "method": {"name": "r²SCAN, with Bader's analysis of the density", "program": "our DFT code", "known_error": "In our tests on over 100 crystals, our DFT code's and VASP's mean charges of an element differed by 0.01 e in the median, and by about 0.3 e at most, in perchlorates, where our DFT code's match a calculation with all the electrons."}, "notes": ["Sites are numbered by element in the order of the structure's list, and are given only where an element's atoms differ by 0.05 e or more.", "A Bader charge is not an oxidation state: in a salt it's usually smaller, and in an alloy it also counts how the atoms share the space.", "Our own script averages the atoms' charges, and gives any maximum of the density on a bond between two like atoms of a non-metal or metalloid to those atoms.", "Electrons between the atoms, as in an electride, count as an atom's unless the density has a maximum there."], "values": {"mean_charges_e": {"Ba": 1.31, "Ag": -0.31, "Ge": -0.36}, "charges_of_unlike_sites_e": {"Ge1": -0.28, "Ge2": -0.39}, "mean_basin_volumes_Å3": {"Ba": 27.0, "Ag": 23.4, "Ge": 23.1}}, "structure": {"cell": {"a": 4.742, "c": 10.673}, "sites": [["Ba", "2g", 0, 0.5, 0.2582], ["Ag", "1a", 0, 0, 0], ["Ag", "1b", 0.5, 0.5, 0], ["Ag", "1c", 0.5, 0.5, 0.5], ["Ag", "2g", 0, 0.5, 0.8657], ["Ge", "1d", 0, 0, 0.5], ["Ge", "2g", 0, 0.5, 0.6223]], "relaxed_in": "r²SCAN", "starting_structure": "a calculated one from the Alexandria database"}, "ground_state": {"method": "r²SCAN", "program": "our DFT code", "energy_above_hull_meV_per_atom": 126, "magnetic_order": "none"}, "run_times": {"this_property": ["Our DFT code, r²SCAN single point with Bader charges (10 atoms, 384 k-points): 68 s on 4 vCPUs (Intel Xeon)."]}}